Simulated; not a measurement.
{"material": "amorphous SiO₂/largely crystalline HfO₂ with an oxide layer of 75% P and 25% Pr", "family": "dipole layers between amorphous silica and largely crystalline hafnia", "design": {"dopant": "P", "codopant": "Pr", "share": 25}, "added_cations_1e14_per_cm2": {"P": 5.44, "Pr": 1.81}, "method": "Learned potentials made this structure. NEP89 quenched the two films, and PET-MAD relaxed them, and then, with every mass set to 25 u, melted the middle of the stack at 5000 K, held it at 3200 K for 4.5 ps, cooled it to 1400 K in 9 ps and then to 100 K, and relaxed it. r²SCAN in our DFT code at 500 eV (PAW, Γ point, dipole correction) then relaxed it for up to 12 steps, towards 0.12 eV/Å. Atoms tagged 0 stayed where the potentials put them, and those tagged 2 moved as one body. The undoped stacks' and crystalline oxides' values were calculated beforehand in our DFT code, with the same PAW files. A threshold shift is the vacuum step of a blank, which is the same stack with a layer of HfO₂, less this stack's. The learned potential is poor for open 4f shells, so it melted La in place of Pr, and only the DFT relaxation tells the two apart. There Pr is trivalent, with its 4f electrons held in the core, so their levels are left out of the gap. In trials with P alone, no chain of bonds joined the silica to the hafnia in 3 of 16 cells. The shift of such a cell is that of two separate faces with the oxide between them, and not of a bonded gate stack.", "check_against_measurements": "This method missed its check: for six elements, differences between mean shifts were 0.32 V off, where 0.25 was allowed and predicting no change gives 0.44. That supports a large change's direction, and not its size. The other quantities are unchecked. No measured shift was compared for P. No measured shift was compared for Pr.", "limits": "There is no silicon channel, gate metal or fixed charge, and the layer was put at the interface by hand. The potentials have no explicit long-range electrostatics. PET-MAD's energies favour large dipoles more than r²SCAN's do, so it probably exaggerates differences between layers. The slab's free faces can set its gap. The melt's height is fixed by an assumed volume for each oxide, which the added thickness mostly repeats.", "note": "This is one small glass. Its step scatters from glass to glass by 0.6 to 1.2 V, depending on the layer, so only the mean of many is a prediction. A state's shares are as our DFT code divides it among the atoms, and another division would give other shares.", "caution": "Some of these results are doubtful; see the notes after them.", "zero_of_the_shifts": "The blank only adds HfO₂ to HfO₂, which should shift nothing, yet its vacuum step lies 0.26 ± 0.05 V from that of the stack with no layer, for an unknown cause. So the zero of these shifts is unsure by about that much, and those from the blank were mostly more negative than the measured ones.", "threshold_shift_of_all_cells_V": {"mean": -0.481, "standard_error": 0.098, "cells": 127, "mean_from_the_stack_with_no_layer": -0.208}, "r2SCAN": {"vacuum_step_hafnia_less_silica_eV": -0.741, "slab_gap_eV": 4.207, "highest_filled_state_shares": {"Si": 0.0, "O": 0.96, "Hf": 0.04, "P": 0.0, "Pr": 0.0}, "lowest_empty_state_shares": {"Si": 0.0, "O": 0.42, "Hf": 0.57, "P": 0.01, "Pr": 0.0}, "threshold_shift_V": -1.176, "largest_force_left_eV_per_angstrom": 0.06, "dopants": {"P": {"effective_coordination_number": 3.92, "oxygen_bond_angstrom": 1.539, "share_of_its_oxygens_on_Si": 0.04, "share_of_its_oxygens_on_Hf": 0.65}, "Pr": {"effective_coordination_number": 4.17, "oxygen_bond_angstrom": 2.321, "share_of_its_oxygens_on_Si": 0.11, "share_of_its_oxygens_on_Hf": 0.22}}, "Si_O_Si_bridges": 47, "oxygens_on_one_Si": 2, "O_O_bonds": 0}, "structure_from_the_learned_potentials": {"cell_angstrom": [10.5, 10.5, 30.0], "elements": "Si Si O O Si O Si O O O O O Si O O O Si O O O O Si O O Si O O O O O Si O O O O O O Si O O Si O O O Si O O O O O O Si O Si O O O Si O Si Si O Si Si Si Si Si O Si O Si O O O O Hf O Hf O O Hf O O Hf Hf Hf O Hf Hf O Hf O O O O O O O O Hf Hf O O O Hf Hf O Hf O O O O O Hf O O Hf Hf O O O Hf O O O O O Hf O O O Hf Hf O O O O Hf Hf Hf O O O O O P P O O O P O O Pr O P O O O O P O O P Pr O O O O O", "tags": "11101100101010010100111100111001100011101110011100100000011110100000011022212222111112112111122221212221221222112112221111211121112221221121212111111111111111111111111111", "positions_angstrom": [[9.811, 7.174, 11.657], [9.958, 4.331, 11.3], [9.487, 7.429, 10.054], [8.092, 8.083, 7.702], [0.179, 2.711, 8.999], [8.61, 7.211, 12.708], [3.524, 4.917, 7.727], [3.116, 3.634, 6.783], [2.115, 9.346, 10.228], [4.098, 6.416, 5.236], [4.162, 3.282, 11.415], [0.769, 2.7, 5.806], [1.566, 9.316, 11.759], [2.774, 8.664, 6.205], [2.64, 6.227, 7.368], [7.658, 1.396, 9.645], [5.498, 5.743, 5.868], [0.194, 4.066, 9.874], [1.29, 6.825, 5.28], [4.812, 10.078, 5.8], [4.77, 8.708, 10.03], [4.316, 4.762, 10.679], [0.076, 5.717, 11.853], [3.871, 0.61, 10.785], [6.309, 0.128, 5.994], [5.06, 5.32, 7.374], [5.4, 7.984, 12.413], [3.838, 6.012, 11.638], [3.424, 4.7, 9.33], [6.863, 2.955, 7.437], [2.055, 2.389, 6.762], [5.229, 2.113, 9.263], [2.818, 8.545, 12.533], [10.346, 6.828, 7.621], [1.585, 2.335, 8.321], [8.13, 5.674, 8.715], [0.972, 0.34, 12.127], [7.434, 0.703, 11.107], [6.157, 1.556, 11.75], [6.619, 6.899, 5.812], [10.292, 1.372, 11.605], [10.291, 2.938, 12.132], [6.866, 7.06, 10.47], [3.594, 10.123, 8.235], [2.75, 7.057, 5.974], [8.342, 4.657, 11.092], [5.888, 4.77, 10.245], [7.014, 9.65, 11.019], [6.418, 1.572, 5.234], [9.166, 7.465, 5.38], [8.791, 0.818, 11.974], [3.431, 10.082, 6.628], [10.021, 4.987, 5.869], [7.791, 7.989, 6.094], [2.642, 0.963, 6.264], [6.151, 4.342, 5.26], [6.517, 0.387, 7.579], [3.925, 7.346, 12.626], [10.373, 1.46, 9.982], [3.604, 9.82, 9.8], [4.826, 1.913, 10.823], [9.66, 3.036, 7.79], [7.316, 5.524, 10.134], [9.029, 7.041, 8.541], [10.364, 6.546, 6.01], [6.956, 3.012, 5.804], [6.589, 1.735, 8.464], [8.534, 3.008, 5.407], [9.867, 3.431, 6.215], [10.04, 2.823, 16.255], [6.057, 8.352, 10.974], [7.341, 9.453, 5.541], [5.975, 7.38, 24.759], [8.367, 9.129, 22.752], [3.167, 0.379, 24.707], [1.99, 5.339, 17.064], [5.646, 2.13, 22.948], [9.784, 0.376, 23.238], [5.974, 0.38, 24.76], [3.118, 9.131, 22.75], [7.123, 5.641, 20.91], [8.8, 2.962, 18.62], [10.493, 1.324, 19.428], [0.29, 2.73, 18.13], [10.455, 5.695, 20.229], [7.118, 9.129, 24.337], [0.497, 4.718, 18.369], [7.305, 4.244, 18.194], [4.533, 7.38, 23.233], [7.014, 7.512, 21.259], [3.649, 9.277, 20.562], [1.799, 9.866, 20.572], [4.549, 0.438, 21.175], [5.646, 5.629, 22.947], [3.117, 2.131, 22.75], [0.725, 0.376, 24.763], [3.117, 5.633, 22.751], [4.989, 3.39, 18.486], [8.415, 3.881, 24.712], [3.583, 5.485, 20.439], [1.87, 5.627, 24.338], [5.974, 3.881, 24.761], [0.395, 9.128, 22.95], [1.756, 5.024, 20.573], [7.12, 5.629, 24.338], [1.87, 2.127, 24.338], [8.484, 5.629, 19.501], [7.119, 2.129, 24.338], [0.725, 3.878, 24.766], [3.165, 3.879, 24.706], [7.081, 7.434, 17.735], [8.711, 5.016, 16.763], [8.367, 2.131, 22.753], [5.045, 7.459, 18.185], [0.899, 9.526, 17.976], [3.167, 7.38, 24.709], [9.782, 7.377, 23.238], [4.534, 3.881, 23.234], [9.254, 0.072, 21.098], [9.998, 7.536, 21.087], [3.395, 5.952, 18.434], [0.068, 9.399, 19.993], [0.395, 5.628, 22.951], [6.85, 3.202, 16.633], [6.992, 3.486, 20.277], [4.048, 7.345, 21.079], [0.394, 2.128, 22.953], [5.295, 2.141, 20.282], [9.715, 3.874, 21.109], [0.945, 7.432, 19.122], [0.726, 7.377, 24.762], [1.871, 9.126, 24.337], [9.782, 3.877, 23.239], [9.201, 8.029, 16.617], [8.416, 7.38, 24.712], [8.416, 0.378, 24.71], [6.685, 8.468, 14.935], [7.326, 9.354, 20.704], [4.534, 0.381, 23.235], [8.75, 2.1, 20.502], [5.645, 9.13, 22.947], [6.981, 0.932, 20.309], [8.367, 5.632, 22.753], [4.508, 3.836, 21.134], [5.618, 5.043, 14.327], [9.629, 4.242, 15.745], [1.707, 8.238, 18.025], [3.911, 1.346, 18.823], [5.04, 9.056, 16.754], [3.371, 4.88, 15.596], [6.187, 9.534, 15.884], [2.468, 3.166, 17.784], [5.998, 0.332, 15.158], [6.032, 2.588, 14.814], [3.86, 6.843, 14.185], [8.142, 8.513, 17.542], [1.833, 7.381, 16.765], [5.782, 5.821, 19.383], [8.572, 9.016, 18.982], [0.33, 8.359, 12.019], [3.912, 2.482, 17.771], [5.593, 8.953, 19.575], [8.844, 4.225, 14.445], [4.528, 5.77, 15.115], [7.924, 6.602, 14.735], [4.245, 2.164, 16.348], [0.454, 5.046, 15.654], [7.414, 9.805, 16.95], [5.187, 6.408, 16.328], [3.157, 8.553, 18.57]]}, "structure_after_r2SCAN": {"cell_angstrom": [10.5, 10.5, 30.0], "elements": "Si Si O O Si O Si O O O O O Si O O O Si O O O O Si O O Si O O O O O Si O O O O O O Si O O Si O O O Si O O O O O O Si O Si O O O Si O Si Si O Si Si Si Si Si O Si O Si O O O O Hf O Hf O O Hf O O Hf Hf Hf O Hf Hf O Hf O O O O O O O O Hf Hf O O O Hf Hf O Hf O O O O O Hf O O Hf Hf O O O Hf O O O O O Hf O O O Hf Hf O O O O Hf Hf Hf O O O O O P P O O O P O O Pr O P O O O O P O O P Pr O O O O O", "tags": "11101100101010010100111100111001100011101110011100100000011110100000011022212222111112112111122221212221221222112112221111211121112221221121212111111111111111111111111111", "positions_angstrom": [[9.779, 7.193, 11.638], [9.914, 4.343, 11.311], [9.496, 7.453, 10.03], [8.092, 8.083, 7.702], [0.177, 2.721, 9.006], [8.52, 7.254, 12.597], [3.524, 4.917, 7.727], [3.116, 3.634, 6.783], [2.042, 9.386, 10.183], [4.098, 6.416, 5.236], [4.133, 3.277, 11.406], [0.769, 2.7, 5.806], [1.512, 9.345, 11.724], [2.774, 8.664, 6.205], [2.64, 6.227, 7.368], [7.646, 1.407, 9.65], [5.498, 5.743, 5.868], [0.17, 4.07, 9.888], [1.29, 6.825, 5.28], [4.812, 10.078, 5.8], [4.708, 8.702, 10.01], [4.279, 4.765, 10.671], [0.032, 5.735, 11.846], [3.844, 0.614, 10.774], [6.309, 0.128, 5.994], [5.06, 5.32, 7.374], [5.357, 7.924, 12.339], [3.743, 6.016, 11.581], [3.404, 4.669, 9.315], [6.863, 2.955, 7.437], [2.055, 2.389, 6.762], [5.218, 2.115, 9.246], [2.799, 8.597, 12.447], [10.346, 6.828, 7.621], [1.585, 2.335, 8.321], [8.13, 5.674, 8.715], [0.943, 0.362, 12.12], [7.404, 0.708, 11.104], [6.126, 1.579, 11.742], [6.619, 6.899, 5.812], [10.26, 1.386, 11.6], [10.253, 2.943, 12.129], [6.835, 7.094, 10.37], [3.594, 10.123, 8.235], [2.75, 7.057, 5.974], [8.301, 4.658, 11.068], [5.854, 4.794, 10.26], [6.946, 9.67, 10.995], [6.418, 1.572, 5.234], [9.166, 7.465, 5.38], [8.764, 0.808, 11.959], [3.431, 10.082, 6.628], [10.021, 4.987, 5.869], [7.791, 7.989, 6.094], [2.642, 0.963, 6.264], [6.151, 4.342, 5.26], [6.517, 0.387, 7.579], [3.856, 7.363, 12.544], [10.358, 1.467, 9.978], [3.552, 9.823, 9.795], [4.798, 1.915, 10.796], [9.66, 3.036, 7.79], [7.287, 5.54, 10.117], [9.029, 7.041, 8.541], [10.364, 6.546, 6.01], [6.956, 3.012, 5.804], [6.589, 1.735, 8.464], [8.534, 3.008, 5.407], [9.867, 3.431, 6.215], [9.797, 2.872, 15.884], [6.016, 8.353, 10.925], [7.341, 9.453, 5.541], [5.714, 7.448, 24.416], [8.106, 9.197, 22.408], [2.906, 0.447, 24.363], [1.733, 5.401, 16.781], [5.385, 2.198, 22.604], [9.523, 0.444, 22.894], [5.713, 0.448, 24.416], [2.857, 9.199, 22.406], [6.888, 5.706, 20.57], [8.548, 3.036, 18.275], [10.206, 1.35, 19.059], [0.001, 2.773, 17.775], [10.202, 5.768, 19.885], [6.858, 9.197, 23.993], [0.227, 4.772, 18.038], [7.039, 4.325, 17.838], [4.272, 7.448, 22.889], [6.728, 7.577, 20.92], [3.389, 9.355, 20.217], [1.548, 9.964, 20.229], [4.295, 0.506, 20.834], [5.385, 5.697, 22.604], [2.856, 2.199, 22.406], [0.464, 0.444, 24.419], [2.856, 5.701, 22.407], [4.681, 3.443, 18.138], [8.154, 3.949, 24.368], [3.324, 5.543, 20.117], [1.609, 5.695, 23.994], [5.713, 3.949, 24.417], [0.134, 9.196, 22.606], [1.501, 5.068, 20.215], [6.859, 5.697, 23.994], [1.609, 2.195, 23.994], [8.24, 5.692, 19.159], [6.858, 2.197, 23.994], [0.464, 3.946, 24.422], [2.904, 3.948, 24.362], [6.853, 7.51, 17.448], [8.497, 5.075, 16.408], [8.106, 2.199, 22.409], [4.802, 7.515, 17.895], [0.659, 9.597, 17.612], [2.906, 7.448, 24.365], [9.522, 7.445, 22.894], [4.273, 3.949, 22.89], [9.006, 0.146, 20.77], [9.728, 7.607, 20.746], [3.138, 6.038, 18.115], [-0.173, 9.52, 19.628], [0.134, 5.696, 22.607], [6.621, 3.256, 16.303], [6.727, 3.541, 19.909], [3.778, 7.414, 20.723], [0.133, 2.196, 22.609], [5.03, 2.203, 19.934], [9.442, 3.942, 20.768], [0.679, 7.512, 18.78], [0.466, 7.445, 24.419], [1.61, 9.194, 23.993], [9.522, 3.945, 22.895], [8.936, 8.142, 16.298], [8.155, 7.448, 24.368], [8.155, 0.446, 24.366], [6.481, 8.52, 14.642], [7.082, 9.425, 20.388], [4.273, 0.449, 22.891], [8.482, 2.172, 20.151], [5.384, 9.198, 22.603], [6.715, 0.992, 19.991], [8.106, 5.7, 22.409], [4.256, 3.894, 20.795], [5.366, 4.997, 14.041], [9.422, 4.298, 15.382], [1.454, 8.304, 17.685], [3.632, 1.376, 18.492], [4.766, 9.022, 16.404], [3.182, 4.891, 15.392], [5.912, 9.56, 15.563], [2.175, 3.202, 17.459], [5.666, 0.344, 14.836], [5.66, 2.594, 14.521], [3.732, 6.904, 14.104], [7.877, 8.616, 17.231], [1.576, 7.439, 16.433], [5.531, 5.863, 19.057], [8.326, 9.131, 18.649], [0.297, 8.375, 12.014], [3.613, 2.515, 17.448], [5.34, 9.023, 19.245], [8.652, 4.334, 14.083], [4.37, 5.736, 14.928], [7.732, 6.658, 14.601], [3.924, 2.174, 16.024], [0.255, 5.085, 15.319], [7.106, 9.886, 16.65], [5.137, 6.286, 16.122], [2.897, 8.615, 18.238]]}, "notes_on_the_results": {"known_limit": "Where our DFT code holds a lanthanide's 4f shell in the core, it uses pslibrary's PAW files with an added f projector. That projector was set by agreement with VASP, so a repeat in VASP isn't wholly independent. "}, "run_times": ["melt and quench of 2 cells with the learned potential PET-MAD, 64 runs (170 atoms): 2,153 to 7,219 s each on 4 vCPUs (AMD EPYC, Intel Xeon).", "r²SCAN relaxation in our DFT code, 128 runs (170 atoms): 154 to 1,458 s each on 16 vCPUs (AMD EPYC, Intel Xeon).", "HSE06 single point in our DFT code, 4 runs (170 atoms): 589 to 889 s each on 16 vCPUs (AMD EPYC, Intel Xeon)."]}